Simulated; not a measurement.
{"property": "capture of carriers at a defect's level", "host": "4H-SiC", "formula": "SiC", "space_group": "P6_3mc", "defect": "an interstitial C next to an interstitial F", "symbol": "C_i–F_i", "level": "(+1/0)", "series": ["Capture at the levels of C_i–F_i in 4H-SiC", "Capture at the (+1/0) level of C_i in 4H-SiC, alone and with a neighbouring defect", "Capture at the (+1/0) level of F_i in 4H-SiC, alone and with a neighbouring defect"], "method": "Every value is calculated by DFT, and not measured, in our plane-wave PAW DFT code. Each is under its method's name: the screened hybrid HSE06; DD-r²SCAN, which is r²SCAN with a share of 1/ε∞ = 0.151 of unscreened exact exchange; the middle-range hybrid HISS; or plain r²SCAN, whose gap is too narrow. The cell has 160 sites, on r²SCAN's lattice, with a shifted 2×2×2 k-mesh and smooth cutoffs centred on 510 eV (HSE06 and HISS) and 570 eV (DD-r²SCAN and r²SCAN). Each charge's start came from a search of many sites, shapes and spins in r²SCAN and HSE06, on an earlier build. HSE06 relaxed those starts. To find two states that a downhill path joins, one charge's structure is then given the other charge and relaxed. Each method relaxed both states at those spins, and followed each along the line through the minima, with closed shells kept unpolarised. Lower electronic states were searched for at both minima's structures, and not at the other points. The points take a looser SCF tolerance than the default, which moved a test's energy by under 0.2 meV. Where the carrier leaves its orbital on the defect, the difference of the two curves is extended as a straight line. Levels have Kumagai and Oba's correction (Phys. Rev. B 89, 195205), and count from that method's own band edges. The ions beyond the cell are added, as a second vibration that a point charge displaces, to the relaxation energies, Huang–Rhys factors, light, barriers and cross-sections. Cross-sections follow Alkauskas, Yan and Van de Walle (Phys. Rev. B 90, 075202), on each method's anharmonic curves. All take HSE06's electron–phonon coupling with the bands within 26 meV of the edge, uncorrected for the cell's charge, and a point charge's Sommerfeld factor at HSE06's harmonic mean mass. That analysis is by our own code. There is no spin–orbit coupling, dispersion term, vibrational entropy or narrowing of the gap by vibrations.", "lab_check": {"result": "This kind missed most of the marks that were set before it was compared with measurements. Only its levels passed. The figures are HSE06's, mostly for Si, Ge and GaN, and no gate oxide or silicon nitride was checked.", "levels": "Passed in HSE06 and DD-r²SCAN, and missed in the other two. 55 of 57 were found, and missed by 0.13 eV on average (10% of the gap), and by up to 0.67. DD-r²SCAN's missed by 0.13, HISS's by 0.18 and r²SCAN's by 0.28. Differences within a host missed by 0.14 eV, which is 90% of their mean size, though those over 0.2 eV had the right sign in 93% of pairs. The only three in oxides (Ga₂O₃ and ZnO) were all about 0.4 eV too shallow (34 to 71% of their depth). HSE06's gaps of GaN and AlN are 8% too narrow, and the other hybrids' 5 to 16% too wide. Oxides' gaps may be further off.", "relaxation_energies": "Missed. 20 were too large by 0.17 eV on average (53% of the measured mean), as an offset and not a factor, and the other hybrids' were larger still. In GaN about 0.07 eV of that comes from how the measured ones are defined. Changes within a host were good to 28%, and those over 0.1 eV had the right sign in 96% of pairs. Ten phonon energies were 37% too low, largely as they leave out the ions beyond the cell.", "light": "Missed. All 16 energies were too low, by 0.45 eV on average (17%; DD-r²SCAN's missed by 12% and HISS's by 11%) and by up to 1.3 in ZnO, though changes over 0.2 eV within a host all had the right sign. Ten widths in GaN were within 11% on average, but their order was unreliable.", "cross_sections": "Missed badly. 30 of 44 got a value. The 16 that release under three times their relaxation energy were off by a median factor of 10, and by up to 10⁵. The other 14 were off by a median factor of about 6,000, and by up to 10¹⁰ or more, nearly all too low, as were all 7 at attractive centres.", "barriers": "Missed. The cross-sections' own had a value for only 11, which missed by 0.02 eV on average, or as much as their size. Of the 16 classical barriers on the curves, 8 were under 0.1 eV, and the rest were 0.12 to 2.3 eV. So a high barrier or a small cross-section here doesn't show that the real capture is slow."}, "known_error": "A random sample, of 69 levels of 25 defects, was repeated in HSE06 in a cell about twice as large, at one k-point. In gaps over 2 eV the levels moved by 0.3% of the gap on average, the relaxation energies by 1.5% of their mean and the barriers by 5% of theirs. In narrower gaps those were 1.3%, 7% and 27%, the last mostly in a few cases. Cross-sections typically moved under twofold, but at worst by over 10⁵ (in Ge). By the later, fuller set of those repeats, about one in nine distances between the minima, and one in seven Huang–Rhys factors, moved by 10% or more. Searching 26 crossings in all coordinates changed their barriers by about 20% of their mean, and lowered 5 by over 0.1 eV. In a small cell, VASP's HSE06 repeated 172 sums of the two relaxation energies to 0.3% of their mean in the wider gaps, and to 0.5% in the narrower. In one more it ended in another electronic state, and was 55% higher. A barrier that rests on an extended curve is rough. Searching 61 defects again, with three times the random moves, found a lower state at 7 of their 183 stable charges (4%).", "definitions": "Q is the mass-weighted distance along the straight line from the higher charge's minimum (x = 0) to the lower's (x = 1). A charge's relaxation energy is its energy at the other's structure above its own minimum. Its phonon energy is from the cell's curvature along Q about that minimum, and its Huang–Rhys factor counts the phonons in its relaxation. A barrier on the curves is the least classical energy at which the two states meet, with the carrier at its band's edge. Tunnelling or a crossing off the line can make a real activation energy far lower, and a repulsive centre's field adds to it. Marcus's is (released − λ)²/4λ, for the mean relaxation energy λ, where the two are within twofold. A capture is inverted if it releases more than the final charge's relaxation energy. Light's energies are vertical ones, between the level and that band's edge. They're given where they lie in the gap and both charges keep the carrier on the defect, and don't show that it glows. A width is at half height, for a Gaussian. It takes one vibration along the line for all those in the cell, and so is narrower than they would give wherever soft and stiff ones both take part. A cross-section is for direct capture by many phonons alone, into one final structure, and is the coefficient over √(3kT/m), with the density-of-states mass. It leaves out capture through excited or hydrogen-like states, other vibrations, Auger capture and light, so a real one can be far larger. The carrier is taken to be in its band, though many oxides trap holes by themselves. A host's atom between the sites, with an empty site beside it, has sometimes just swung aside by about 1 Å, with its bonds whole. A small v is a vacancy.", "band_gap_eV": {"HSE06": 3.14, "DD-r²SCAN": 3.5, "HISS": 3.68, "r²SCAN": 2.61}, "level_above_valence_band_eV": {"HSE06": 1.75, "DD-r²SCAN": 1.8, "HISS": 1.95, "r²SCAN": 1.34}, "distance_between_the_minima_u½Å": {"HSE06": 0.77, "DD-r²SCAN": 0.76, "HISS": 0.77, "r²SCAN": 0.73}, "longest_move_of_an_atom_Å": {"HSE06": 0.08, "DD-r²SCAN": 0.08, "HISS": 0.08, "r²SCAN": 0.08}, "part_of_each_relaxation_energy_from_ions_beyond_the_cell_eV": 0.09, "states": [{"charge": 1, "net_spin_μB": 0, "structure_in_HSE06": "One C lies between the sites, with 1 C at 1.53 Å and 3 Si at 1.85 to 1.92 Å. One F lies between the sites, with 1 Si at 1.60 Å. One C lies 0.83 Å from a 4-fold site of C, with 2 C at 1.37 to 1.53 Å and 3 Si at 1.89 to 2.24 Å. A 4-fold site of C is empty, 1.07 Å from the C, 1.11 Å from the F and 2.59 Å from the C. Of the host's other atoms, these have drawn apart: C–Si from 1.89 to 2.56 Å and C–Si from 1.89 to 2.53 Å.", "relaxation_energy_eV": {"HSE06": 0.45, "DD-r²SCAN": 0.46, "HISS": 0.51, "r²SCAN": 0.41}, "phonon_energy_meV": {"HSE06": 72, "DD-r²SCAN": 74, "HISS": 77, "r²SCAN": 71}, "Huang_Rhys_factor": {"HSE06": 5.8, "DD-r²SCAN": 5.8, "HISS": 6.2, "r²SCAN": 5.3}}, {"charge": 0, "net_spin_μB": 1, "structure_in_HSE06": "One C lies between the sites, with 1 C at 1.55 Å and 3 Si at 1.86 to 1.92 Å. One F lies between the sites, with 1 Si at 1.59 Å. One C lies 0.86 Å from a 4-fold site of C, with 2 C at 1.43 to 1.55 Å and 2 Si at 1.82 to 1.83 Å. A 4-fold site of C is empty, 1.10 Å from the C, 1.08 Å from the F and 2.64 Å from the C. Of the host's other atoms, these have drawn apart: C–Si from 1.89 to 2.55 Å and C–Si from 1.89 to 2.50 Å.", "relaxation_energy_eV": {"HSE06": 0.46, "DD-r²SCAN": 0.48, "HISS": 0.53, "r²SCAN": 0.42}, "phonon_energy_meV": {"HSE06": 74, "DD-r²SCAN": 76, "HISS": 79, "r²SCAN": 73}, "Huang_Rhys_factor": {"HSE06": 5.8, "DD-r²SCAN": 5.8, "HISS": 6.3, "r²SCAN": 5.3}}], "electron_capture": {"reaction": "C_i–F_i(+1) + e⁻ → C_i–F_i(0)", "centre": "attractive", "energy_released_eV": {"HSE06": 1.39, "DD-r²SCAN": 1.7, "HISS": 1.73, "r²SCAN": 1.27}, "barrier_rests_on_an_extended_curve_in": "DD-r²SCAN and r²SCAN", "Marcus's_barrier_eV": {"HSE06": 0.48, "DD-r²SCAN": 0.82, "HISS": 0.71, "r²SCAN": 0.43}, "emitted_light_eV": {"HSE06": 0.93, "DD-r²SCAN": 1.23, "HISS": 1.21, "r²SCAN": 0.84}, "its_width_at_0_K_eV": {"HSE06": 0.46, "DD-r²SCAN": 0.47, "HISS": 0.5, "r²SCAN": 0.44}, "absorbed_light_that_frees_the_carrier_eV": {"HSE06": 1.85, "DD-r²SCAN": 2.17, "HISS": 2.24, "r²SCAN": 1.68}, "doubts_on_the_cross_section": "In HSE06 the capture releases over three times its relaxation energy, where one vibration gives far too little, and other routes usually take over. An attractive centre often captures much faster through its hydrogen-like states.", "direct_multiphonon_cross_section_at_300_K_cm²": {"HSE06": 6.7e-18, "DD-r²SCAN": 1.6e-19, "HISS": 5.1e-19, "r²SCAN": 1.3e-17}, "its_range_among_the_hybrids_in_decades": 1.6, "in_HSE06": {"coupling_eV_per_u½Å": 0.021, "coupling_taken_at": "C_i–F_i(0)", "Sommerfeld_factor_at_300_K": 9.5, "coefficient_at_300_K_cm³_per_s": 1.3e-10, "cross_section_cm²": {"150 K": 9.6e-18, "450 K": 8e-18}, "its_activation_energy_near_300_K_eV": 0.0}}, "hole_capture": {"reaction": "C_i–F_i(0) + h⁺ → C_i–F_i(+1)", "centre": "neutral", "energy_released_eV": {"HSE06": 1.75, "DD-r²SCAN": 1.8, "HISS": 1.95, "r²SCAN": 1.34}, "Marcus's_barrier_eV": {"HSE06": 0.91, "DD-r²SCAN": 0.94, "HISS": 0.99, "r²SCAN": 0.51}, "emitted_light_eV": {"HSE06": 1.29, "DD-r²SCAN": 1.34, "HISS": 1.44, "r²SCAN": 0.93}, "its_width_at_0_K_eV": {"HSE06": 0.45, "DD-r²SCAN": 0.45, "HISS": 0.48, "r²SCAN": 0.43}, "absorbed_light_that_frees_the_carrier_eV": {"HSE06": 2.21, "DD-r²SCAN": 2.27, "HISS": 2.47, "r²SCAN": 1.76}, "doubts_on_the_cross_section": "In HSE06 the capture releases over three times its relaxation energy, where one vibration gives far too little, and other routes usually take over.", "direct_multiphonon_cross_section_at_300_K_cm²": {"HSE06": 3.6e-20, "DD-r²SCAN": 2.2e-20, "HISS": 1.3e-20, "r²SCAN": 3.9e-18}, "its_range_among_the_hybrids_in_decades": 0.4, "in_HSE06": {"coupling_eV_per_u½Å": 0.049, "coupling_taken_at": "C_i–F_i(+1)", "Sommerfeld_factor_at_300_K": 1.0, "coefficient_at_300_K_cm³_per_s": 3.3e-13, "cross_section_cm²": {"150 K": 3.4e-20, "450 K": 6.7e-20}, "its_activation_energy_near_300_K_eV": 0.02}}, "agreement_between_methods": {"the_level_lies": {"in the gap's upper half": "HSE06, DD-r²SCAN, HISS and r²SCAN"}, "the_lower_barrier_on_the_curves_is": {"the electron's": "HSE06, DD-r²SCAN, HISS and r²SCAN"}, "the_electron's_capture_is": {"inverted": "HSE06, DD-r²SCAN, HISS and r²SCAN"}, "the_hole's_capture_is": {"inverted": "HSE06, DD-r²SCAN, HISS and r²SCAN"}, "range_of_λ_among_the_hybrids_as_percent_of_its_mean": 12}, "atoms_in_HSE06": {"orbital_that_takes_the_carrier": "By Löwdin's projections at x = 0.5 and one k-point, which can make like atoms differ, it has 54% on C3 (mostly p) and 11% on C1 (mostly p), and 6% on the half of the atoms that is furthest from the defect.", "bonds_and_near_distances_that_change_most_Å_from_+1_to_0": ["Si4–C1 1.904 → 1.829", "Si3–C1 1.889 → 1.822", "C3–C1 1.367 → 1.432", "Si7–C3 1.775 → 1.725", "C3–Si2 1.830 → 1.785", "C6–Si8 1.864 → 1.839"], "columns": "atom | place at x = 0, in Å from the defect's middle | move to x = 1, in Å | moments at x = 0 and 1, in μB | Bader charges likewise", "nearest_atoms": ["C2 | 0.00 0.14 0.39 | 0.00 -0.01 0.04 | 0.00 0.01 | -1.98 -2.01", "F1 | 0.01 -0.82 -1.51 | 0.00 0.03 0.01 | 0.00 0.00 | -0.94 -0.94", "C3 | 0.02 2.18 1.59 | 0.01 0.02 0.03 | 0.00 0.45 | -1.36 -1.65", "Si1 | 0.01 -0.20 -2.98 | 0.00 0.01 0.00 | 0.00 0.00 | 2.97 2.98", "Si2 | 0.01 1.89 -0.21 | 0.00 0.01 0.08 | 0.00 0.04 | 2.88 2.89", "Si3 | -1.66 0.55 2.63 | 0.03 -0.01 -0.02 | 0.00 0.04 | 2.86 2.87", "Si4 | 1.67 0.57 2.63 | -0.04 -0.01 -0.02 | 0.00 0.05 | 2.85 2.88", "Si5 | 1.54 -0.99 0.16 | 0.00 0.00 0.01 | 0.00 0.01 | 2.86 2.85", "Si6 | -1.54 -0.99 0.15 | 0.00 0.00 0.01 | 0.00 0.00 | 2.85 2.84", "C4 | -1.60 -1.04 -3.32 | 0.00 0.00 0.00 | 0.00 0.00 | -2.87 -2.87", "C5 | 1.61 -1.04 -3.32 | 0.00 0.00 0.00 | 0.00 0.00 | -2.86 -2.87", "Si7 | 0.02 3.65 2.58 | 0.00 -0.01 -0.02 | 0.00 0.06 | 2.90 2.91", "C6 | -1.56 4.35 1.87 | 0.00 0.03 0.01 | 0.00 0.03 | -2.84 -2.86", "Si8 | -1.54 6.10 2.51 | 0.00 0.01 0.00 | 0.00 0.01 | 2.87 2.88"]}, "curves_in_HSE06": {"columns": "x | Q in u½Å | the cell's energy in eV above its own minimum, of C_i–F_i(+1) | of C_i–F_i(0). Brackets mark a point that the curve leaves out, as one charge's electrons are changing their state there or before it, and a dash one that wasn't obtained.", "points": ["-2.66 | -2.04 | 2.601 | –", "-1.95 | -1.50 | 1.402 | (2.720)", "-1.28 | -0.98 | 0.601 | 1.853", "-0.62 | -0.48 | 0.140 | 0.963", "0.00 | 0.00 | 0.000 | 0.375", "0.25 | 0.19 | 0.023 | 0.212", "0.50 | 0.38 | 0.091 | 0.095", "0.75 | 0.58 | 0.205 | 0.024", "1.00 | 0.77 | 0.364 | 0.000", "2.23 | 1.72 | 1.808 | 0.606", "2.87 | 2.20 | 2.968 | 1.406", "3.52 | 2.71 | 4.464 | 2.606"]}, "host_crystal": {"primitive_cell_Å": ["3.0779 0.0000 0.0000", "-1.5390 2.6655 0.0000", "0.0000 0.0000 10.0772"], "supercell_matrix": [[0, 4, 0], [2, -1, -1], [-5, -2, 0]], "nearest_image_Å": 12.3, "means_over_directions_in_r²SCAN": {"optical_permittivity": 6.64, "static_permittivity": 10.0, "mean_longitudinal_optical_phonon_meV": 121}, "masses_of_one_band_and_valley_in_HSE06": {"electron": {"density_of_states": 0.35, "harmonic_mean": 0.34}, "hole": {"density_of_states": 1.6, "harmonic_mean": 0.68}}}, "run_times": ["HSE06 relaxation and search for lower electronic states in our DFT code, 3 runs (162 atoms): 27 to 29 s each on one H100.", "HSE06 in our DFT code: both charges' relaxations, the points of both curves, and the searches for lower electronic states (162 atoms): 198 s on one H100.", "HSE06 relaxation of the perfect supercell, and band edges in the primitive cell, in our DFT code (160 atoms): 17 s on one H200.", "HSE06 electron–phonon couplings with the band edges in our DFT code (162 atoms): 165 s on one H100.", "DD-r²SCAN in our DFT code: both charges' relaxations, the points of both curves, and the searches for lower electronic states (162 atoms): 329 s on one H100.", "DD-r²SCAN relaxation of the perfect supercell, and band edges in the primitive cell, in our DFT code (160 atoms): 17 s on one H200.", "HISS in our DFT code: both charges' relaxations, the points of both curves, and the searches for lower electronic states (162 atoms): 290 s on one H100.", "HISS relaxation of the perfect supercell, and band edges in the primitive cell, in our DFT code (160 atoms): 24 s on one H200.", "r²SCAN in our DFT code: both charges' relaxations, the points of both curves, and the searches for lower electronic states (162 atoms): 1,424 s on 32 vCPUs (AMD EPYC 9755).", "r²SCAN relaxation of the perfect supercell, and band edges in the primitive cell, in our DFT code (160 atoms): 28 s on 32 vCPUs (AMD EPYC)."]}